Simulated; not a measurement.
{"formula": "V4Mn5Ga", "space_group": "P4/mmm", "property": "magnetocrystalline anisotropy and orbital moments", "method": {"name": "r²SCAN with spin–orbit coupling, in the projected form, by second variation, summed by tetrahedra", "program": "dft", "known_error": "On 20 ferromagnetic metals in our tests, given their measured structures and orders, it had the measured easy direction for 16 and the anisotropy constant within a factor of two for 10, but another order can reverse its sign. r²SCAN has no unique form for spins that can tilt. On 60 random magnets with small cells, in the DFT code but with smearing, older PAW data and coarser k-meshes, the spin–orbit part in its multicollinear form, which we trust less, differed from the projected form's by a median of 21%, and had the other sign for 6. In the projected form, second variation came within 10% of self-consistent runs for 56 of the 58 of those that had both."}, "notes": ["The anisotropy is for 0 K, and includes the dipolar energy. We haven't tested the orbital moments against measurements.", "The remaining notes are on the crystal's structure and ground state.", "r²SCAN can give a metal moments that are too large, or that the real one lacks, and can choose the wrong order.", "r²SCAN's large moments on V or Mn made several metals' volumes over 5% too large in our tests."], "caution": "The crystal's structure or ground state is in some doubt; see the notes after the results.", "values": {"anisotropy_constant_MJ_per_m3": -0.15, "anisotropy_energy_meV_per_magnetic_atom": -0.014, "easy_plane_at_right_angles_to": "c", "direction_is_clear_of_the_k_point_error": true, "orbital_moments_μB": {"spins along c": {"V1": -0.025, "V2": -0.022, "Mn1": 0.01, "Mn2": 0.009, "Mn3": 0.013}, "spins along a": {"V1": -0.024, "V2": -0.023, "Mn1": 0.009, "Mn2": 0.008, "Mn3": 0.011}}}, "structure": {"cell": {"a": 3.069, "c": 14.541}, "sites": [["V", "2g", 0, 0, 0.1022], ["V", "2g", 0, 0, 0.3065], ["Mn", "1c", 0.5, 0.5, 0], ["Mn", "2h", 0.5, 0.5, 0.2012], ["Mn", "2h", 0.5, 0.5, 0.3987], ["Ga", "1b", 0, 0, 0.5]], "relaxed_in": "r²SCAN", "starting_structure": "a calculated one from the Alexandria database"}, "ground_state": {"method": "r²SCAN", "program": "dft", "energy_above_hull_meV_per_atom": 16, "magnetic_order": "antiferromagnetic", "kind_of_order_is_decided_in_this_method": false}, "notes_on_the_results": {"notes": ["In the calculated order, spins are opposed in all of the Mn3–V2 pairs at 2.55 Å and in all of the Mn2–V1 pairs at 2.60 Å. An element's sites are numbered as they come in the structure. The real crystal's pattern can be another.", "Spin–orbit coupling is added to the collinear state by second variation. In r²SCAN the spin moments within atomic spheres are V1 ±2.17, V2 ±1.98, Mn1 ±2.98, Mn2 ±3.02, Mn3 ±3.17 μB. The magnetic atoms are taken to be those of V1, V2, Mn1, Mn2 and Mn3.", "The spins lie in the plane at right angles to c. Along c they cost 0.0140 meV per magnetic atom more, so K = −0.148 MJ/m³, to within about 0.002 from the k-points and how they are summed.", "In meV per magnetic atom, the energy along a less that along c is made of −0.0117 from spin–orbit coupling in second variation with smearing, +0.0003 from removing the smearing and −0.0027 from the dipolar fields between the atoms (without a sample's shape). Half the change in each element's spin–orbit energy is V +0.0027, Mn −0.0091, Ga −0.0055. That splits what two elements cause together equally between them, and would add up to the first part if second order were exact.", "Orbital moments are means over a site's atoms, projected on orthogonalised (Löwdin) atomic orbitals, in second variation, and positive where parallel to the atom's spin.", "The dipolar part is summed over the spin density of the run without spin–orbit coupling. It leaves out each atom's field on itself, taking an atom to be all the points that lie nearest to it. With touching spheres as the atoms, it would be −0.0012 meV per magnetic atom, in place of −0.0027.", "In its projected form, r²SCAN sees the spin density only along the direction that is being tested, so a tilt of the spins away from that direction has no exchange field.", "The finest k-mesh has 1,296 points. The directions' energies are summed on it by tetrahedra, which have no smearing but converge more slowly with the k-mesh. The density, the spin and orbital moments and the elements' shares have a Gaussian smearing of 0.1 eV. The PAW data and the cutoff, of 528 eV, are the defaults of the DFT code.", "The remaining notes are on the crystal's structure and ground state.", "The magnetic order is undecided, since the lowest states are too close to rank with confidence."]}, "run_times": {"this_property": ["r²SCAN single point (20 atoms, 162 k-points, spin-polarised): 27 s on 8 vCPUs (Intel Xeon).", "NumPy and SciPy, dipolar sum over the spin density: 8 s on 8 vCPUs (Intel Xeon).", "r²SCAN single point with force-theorem magnetic anisotropy, continued from the converged state, 2 runs (20 atoms, 162 k-points, spin-polarised): 94 s and 5.7 min (1,296-point k-mesh for the non-self-consistent bands) on 8 vCPUs (Intel Xeon).", "Together these used 63 vCPU-minutes."]}}